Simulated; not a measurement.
{"formula": "Ca2CuScO3Se", "space_group": "P4/nmm", "property": "refractive index and optical absorption", "method": {"name": "r²SCAN by independent particles, moved to HSE06's gap, without excitons, local fields, phonons or spin–orbit coupling", "program": "dft", "known_error": "In our tests on 54 crystals with direct gaps over 1.2 eV, it missed the refractive index measured below the gap by 3% on average, while Abbe numbers were about a quarter too high, and absorption near the edge was often only half the measured."}, "notes": ["The onsets share the error of HSE06's gap. In our tests on 80 compounds of Cu or Ag, HSE06 missed the measured gap by 0.35 eV on average, and was usually too narrow.", "The remaining notes are on the crystal's structure and ground state.", "r²SCAN puts Cu's and Ag's filled d levels too high, so such a compound's gap is typically 0.8 to 1.5 eV too narrow, and can close."], "values": {"refractive_index_at_long_wavelengths": 2.24, "electronic_permittivity": 5.03, "refractive_index_at_589_nm": 2.36, "refractive_index_at_589_nm_by_polarisation": {"across c": 2.37, "along c": 2.34}, "birefringence_at_long_wavelengths": 0.005, "birefringence_at_589_nm": 0.028, "abbe_number": null, "onset_of_direct_absorption_at_1_per_μm_eV": 2.65, "onset_above_band_gap_eV": 0.05, "onset_of_direct_absorption_at_10_per_μm_eV": 3.88, "direct_absorption_at_589_nm_per_μm": 0, "efficiency_of_an_ideal_solar_cell_0.5_μm_thick_by_direct_absorption_percent": 9.1}, "structure": {"origin_choice": 2, "cell": {"a": 3.996, "c": 15.088}, "sites": [["Ca", "2c", 0.25, 0.25, 0.1944], ["Ca", "2c", 0.25, 0.25, 0.4166], ["Cu", "2a", 0.75, 0.25, 0], ["Sc", "2c", 0.25, 0.25, 0.6918], ["O", "2c", 0.25, 0.25, 0.5609], ["O", "4f", 0.75, 0.25, 0.2868], ["Se", "2c", 0.25, 0.25, 0.9002]], "relaxed_in": "r²SCAN", "starting_structure": "a calculated one from the Open Quantum Materials Database"}, "ground_state": {"method": "r²SCAN", "program": "dft", "energy_above_hull_meV_per_atom": 87, "magnetic_order": "none"}, "notes_on_the_results": {"notes": ["Every transition is moved up by 0.72 eV, which makes the least direct gap 2.60 eV, as in HSE06. That is also its band gap.", "The transition across r²SCAN's least direct gap, at Γ, is allowed: its Kane energy 2|p|²/m is 1.43 eV, as a mean over polarisations (2.1 across c and 0.00 along c). That is summed over the 2 transitions within about 0.03 eV of the lowest.", "Some polarisation reaches 1 per μm at 2.63 eV, and at 3.43 eV all of them do, a spread of 0.80 eV. By axis, it is first reached at 2.63 eV across c and 3.43 eV along c.", "Up to 10 eV, the mean ε₂, smoothed by 0.1 eV, has peaks of 5.2 at 4.9 eV and 8.5 at 7.4 eV.", "The mean index rises by 0.1229 from 656 to 486 nm, for an Abbe number of 11.0, which doesn't count, since the crystal absorbs at or near those wavelengths.", "Sunlight (AM1.5G) offers 5.0 mA/cm² above the band gap of 2.60 eV, of which a film 500 nm thick on a mirror, with no reflection at its front, absorbs 4.3. With only the radiative loss of a perfect absorber with that gap, a film's efficiency would be 9.1%."]}, "run_times": {"this_property": ["HSE06 single point with band energies (16 atoms, 36 k-points, bands at 2 k-points): 24 s on 16 vCPUs (AMD EPYC).", "r²SCAN single point with independent-particle optics (16 atoms, 64 k-points, 16-point k-mesh for the optics, 165 bands, k·p interpolation between the k-points): 59 s on 4 vCPUs (AMD EPYC).", "r²SCAN single point with independent-particle optics (16 atoms, 64 k-points, 1 k-point for the optics, 54 empty bands): 19 s on 4 vCPUs (AMD EPYC).", "Together these used 12 vCPU-minutes."]}}